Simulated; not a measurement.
{"formula": "LaF3", "space_group": "P6_3/mmc", "property": "effective masses", "method": {"name": "r²SCAN without spin–orbit coupling or phonons, as the bare bands' conductivity masses, averaged over each edge's carriers at 300 K", "program": "The DFT code and BoltzTraP2 26.3.1"}, "notes": ["A carrier's mass is the harmonic mean over directions.", "The distance to the next band is the least at one k-point, among the states within 0.1 eV of the edge.", "Values are capped at 50 mₑ. A heavier mass is only rough, and the interpolation's noise can make it far too light.", "Coordinates of k are in the reciprocal axes of the conventional cell.", "The remaining notes are on the crystal's structure and ground state.", "A real form can lie above another if it is made at high pressure or temperature. DFT can also misrank two forms, as r²SCAN puts rutile above anatase, and hcp Co above bcc.", "The gap of a halide in r²SCAN is typically 25 to 35% too narrow, by our tests."], "caution": "Some of these results are doubtful; see the notes after them.", "values": {"electron_mass_mₑ": 43, "electron_masses_by_direction_mₑ": {"in the ab plane": 32, "along c": "over 50"}, "electron_density_of_states_mass_mₑ": "over 50", "conduction_bottom_at": "K", "distance_to_the_next_conduction_band_eV": 0.0, "hole_mass_mₑ": 1.4, "hole_masses_by_direction_mₑ": {"in the ab plane": 6.3, "along c": 0.55}, "hole_density_of_states_mass_mₑ": 2.7, "effective_density_of_valence_states_at_300_K_per_cm3": 1.1e+20, "valence_top_at": "Γ", "distance_to_the_next_valence_band_eV": 0.35}, "structure": {"cell": {"a": 4.159, "c": 7.341}, "sites": [["La", "2c", "1/3", "2/3", 0.25], ["F", "2b", 0, 0, 0.25], ["F", "4f", "1/3", "2/3", 0.58]], "relaxed_in": "r²SCAN", "starting_structure": "a calculated one from the Materials Project"}, "ground_state": {"method": "r²SCAN", "program": "dft", "energy_above_hull_meV_per_atom": 19, "magnetic_order": "none"}, "notes_on_the_results": {"notes": ["Electrons, whose edge lies at K: 32.4 mₑ in the ab plane and 120 along c, with a harmonic mean of 43.0. Their density-of-states mass, with all bands and valleys, is 55 mₑ. Two bands meet at the edge.", "HSE06 puts the conduction bottom near k = (0.4, 0.2, 0.33), so the electrons' masses may differ from these.", "The remaining notes are on the crystal's structure and ground state.", "The crystal lies 19 meV per atom above another structure of this formula, a measured one (COD 9017319) in space group P-3c1."], "on_the_method": {"known_error": "We have no test on bands as narrow as its electrons', whose masses depend strongly on the functional, and whose real carriers often hop as small polarons, while in our tests the holes' masses of nine semiconductors were 13% off HSE06's."}}, "run_times": {"this_property": ["r²SCAN single point with band energies, 4 runs (8 atoms, 108 k-points): from 4 s (bands at 1 k-point) to 8 s (bands at 158 k-points) on 4 vCPUs (AMD EPYC), summing to 27 s.", "r²SCAN single point with band energies, 2 runs (8 atoms, 108 k-points, bands at 320 k-points): 6 to 7 s each on 16 vCPUs (AMD EPYC).", "BoltzTraP2, band interpolation and Boltzmann transport (8 atoms, 15 bands, 324 irreducible k-points): 13 s on 4 vCPUs (AMD EPYC).", "Together these used 6.1 vCPU-minutes."]}}